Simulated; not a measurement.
{"formula": "ZrO2", "space_group": "Pca2_1", "property": "electronic permittivity and Born charges", "method": {"name": "HSE06 perturbation theory, with the ions held, on the structure from r²SCAN", "program": "dft", "known_error": "In our tests of HSE06 on 19 crystals without moments, the electronic permittivity was typically 2% from the measured one, and at worst 35% too low."}, "notes": ["The indices and the reflectance, at normal incidence, hold well below the gap and above the vibrations, and the polarisability is by Clausius and Mossotti's relation. A single permittivity is a mean over directions, and the single index and the reflectance follow from the mean electronic permittivity. The principal indices are listed lowest first, and the birefringence is their spread.", "Tensors have x along a and y in the plane of a and b, and a Born tensor is that of the atom at its site's listed position, with a row for each direction of the field. An element's sites are numbered in the structure's order.", "The structure's stability wasn't tested in HSE06.", "The remaining notes are on the crystal's structure and ground state.", "The gap in r²SCAN is typically 20 to 30% too narrow, by our tests."], "values": {"electronic_permittivity": 4.7, "refractive_index": 2.17, "principal_refractive_indices": [2.145, 2.154, 2.204], "birefringence": 0.06, "reflectance_below_the_gap": 0.136, "electronic_polarisability_Å3_per_formula_unit": 4.51, "electronic_permittivity_tensor": [[4.6, 0, 0], [0, 4.86, 0], [0, 0, 4.64]], "born_charges_e": [{"site": "Zr", "mean": 5.3, "tensor": [[5.19, -0.03, 0.03], [0.32, 5.58, -0.18], [-0.04, -0.26, 5.13]]}, {"site": "O1", "mean": -2.69, "tensor": [[-2.5, 0.98, -0.28], [0.79, -3.01, -0.75], [-0.3, -0.75, -2.55]]}, {"site": "O2", "mean": -2.61, "tensor": [[-2.68, -0.14, -0.23], [-0.11, -2.57, -0.3], [-0.26, -0.24, -2.58]]}]}, "measured": ["Measured on ZrO2 (phase not stated): electronic permittivity 4.8 (from refractive index squared).", "Measured on ZrO2 (phase not stated): electronic permittivity 4.8 (refractive index squared).", "Measured on ZrO2 (phase not stated): refractive index 2.19 (average index).", "Measured on ZrO2 (phase not stated): refractive index 2.2 (at 633 nm).", "Measured on ZrO2 (baddeleyite, P21/c): size of the birefringence 0.07 (single crystal, at 589 nm).", "Measured on ZrO2 (phase not stated): size of the birefringence 0.07.", "Measured on ZrO2 (baddeleyite, P21/c): size of the birefringence 0.07 (greatest minus least index)."], "structure": {"cell": {"a": 5.287, "b": 5.073, "c": 5.098}, "sites": [["Zr", "4a", 0.0306, 0.2335, 0], ["O", "4a", 0.1341, 0.4322, 0.3584], ["O", "4a", 0.2294, 0.9636, 0.7512]], "relaxed_in": "r²SCAN", "starting_structure": "a calculated one from the Materials Project"}, "ground_state": {"method": "r²SCAN", "program": "dft", "energy_above_hull_meV_per_atom": 17, "magnetic_order": "none"}, "notes_on_the_results": {"notes": ["The remaining notes are on the crystal's structure and ground state.", "The crystal lies 17 meV per atom above another structure of this formula, a measured one (COD 2300296) in space group P2_1/c."]}, "run_times": {"this_property": ["HSE06 single point (12 atoms, 3×3×3 k-mesh): 28 s on 16 vCPUs (AMD EPYC).", "HSE06 DFPT permittivity and Born charges with their ground state (12 atoms, 3×3×3 k-mesh, 4×4×4 k-mesh for the field's response in a reduced basis, 3×3×3 k-mesh for the exact exchange in that response): 8.1 min on 16 vCPUs (AMD EPYC).", "Together these used 2.3 vCPU-hours."]}}